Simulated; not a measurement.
{"formula": "Y2Ag2TeSe3", "space_group": "Cm", "property": "electric field gradients and quadrupole couplings", "method": {"name": "r²SCAN+rVV10", "program": "dft", "known_error": "In our tests on 74 crystals, 83 quadrupole couplings of various elements lay typically 10% from the measured ones, and within 25% four times in five, though small ones can be far off."}, "notes": ["The gradients are for atoms at rest. Vzz is the tensor's principal value of largest size. A site's number counts its element's sites in the structure's order.", "Spin–orbit coupling is left out, which can move the gradients at and beside Te. In our tests it moved some heavy elements' by next to nothing, and Bi's in Bi₂Se₃ by over half.", "The remaining notes are on the crystal's structure and ground state.", "r²SCAN+rVV10 puts Cu's and Ag's filled d levels too high, so such a compound's gap is typically 0.6 to 1.1 eV too narrow, and can close."], "caution": "Some of these results are doubtful; see the notes after them.", "values": {"sites": {"Ag": {"Vzz_1e21_V_per_m2": 5.14, "asymmetry": 0.15, "Vzz_axis": "at 56° to its shortest bond (to Se)"}, "Y1": {"Vzz_1e21_V_per_m2": -1.42, "asymmetry": 0.54}, "Y2": {"Vzz_1e21_V_per_m2": 1.49, "asymmetry": 0.41}, "Te": {"Vzz_1e21_V_per_m2": -10.0, "asymmetry": 0.96}, "Se1": {"Vzz_1e21_V_per_m2": 8.31, "asymmetry": 0.81}, "Se2": {"Vzz_1e21_V_per_m2": 9.73, "asymmetry": 0.54}}}, "structure": {"cell": {"a": 9.904, "b": 9.467, "c": 4.334, "beta": 90.99}, "sites": [["Ag", "4b", 0, 0.2491, 0], ["Y", "2a", 0.2572, 0, 0.236], ["Y", "2a", 0.7337, 0, 0.8144], ["Te", "2a", 0.9522, 0, 0.3224], ["Se", "2a", 0.5438, 0, 0.2957], ["Se", "4b", 0.2483, 0.2007, 0.7461]], "relaxed_in": "r²SCAN+rVV10", "starting_structure": "a calculated one from the Open Quantum Materials Database"}, "ground_state": {"method": "r²SCAN+rVV10", "program": "dft", "energy_above_hull_meV_per_atom": 65, "magnetic_order": "none"}, "notes_on_the_results": {"notes": ["Among the atoms of Ag, Vzz lies along 2 different directions.", "By Löwdin's projections, Ag's d orbitals hold 9.88 electrons, and dxy + dx²−y² − (dxz + dyz)/2 − dz² is −0.02, with z along the axis of Vzz. These counts move charge from anions to cations, so they compare only between sites with like neighbours, and to about 0.03 electron. A positive imbalance makes Vzz more positive, but uneven p orbitals, which aren't counted, often outweigh it.", "Where the asymmetry is near 1, Vzz's sign and axis say little."]}, "run_times": {"this_property": ["r²SCAN+rVV10 single point with electric field gradients (8 atoms, 192 k-points): 36 s on 4 vCPUs (AMD EPYC).", "r²SCAN+rVV10 single point (8 atoms, 192 k-points): 42 s on 4 vCPUs (AMD EPYC).", "Together these used 5.2 vCPU-minutes."]}}